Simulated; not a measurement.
{"material": "amorphous SiO₂/largely crystalline HfO₂ with an oxide layer of 75% Lu and 25% Zr", "family": "dipole layers between amorphous silica and largely crystalline hafnia", "design": {"dopant": "Lu", "codopant": "Zr", "share": 25}, "added_cations_1e14_per_cm2": {"Lu": 5.44, "Zr": 1.81}, "method": "Learned potentials made this structure. NEP89 quenched the two films, and PET-MAD relaxed them, and then, with every mass set to 25 u, melted the middle of the stack at 5000 K, held it at 3200 K for 4.5 ps, cooled it to 1400 K in 9 ps and then to 100 K, and relaxed it. r²SCAN at 500 eV (PAW, Γ point, dipole correction) then relaxed it for up to 12 steps, towards 0.12 eV/Å. Atoms tagged 0 stayed where the potentials put them, and those tagged 2 moved as one body. The undoped stacks' and crystalline oxides' values were calculated beforehand in the DFT code, with the same PAW files. A threshold shift is the vacuum step of a blank, which is the same stack with a layer of HfO₂, less this stack's.", "check_against_measurements": "This method missed its check: for six elements, differences between mean shifts were 0.32 V off, where 0.25 was allowed and predicting no change gives 0.44. That supports a large change's direction, and not its size. The other quantities are unchecked. No measured shift was compared for Lu. No measured shift was compared for Zr.", "limits": "There is no silicon channel, gate metal or fixed charge, and the layer was put at the interface by hand. The potentials have no explicit long-range electrostatics. PET-MAD's energies favour large dipoles more than r²SCAN's do, so it probably exaggerates differences between layers. The slab's free faces can set its gap. The melt's height is fixed by an assumed volume for each oxide, which the added thickness mostly repeats.", "note": "This is one small glass. Its step scatters from glass to glass by 0.6 to 1.2 V, depending on the layer, so only the mean of many is a prediction. A state's shares are as the DFT code divides it among the atoms, and another division would give other shares.", "zero_of_the_shifts": "The blank only adds HfO₂ to HfO₂, which should shift nothing, yet its vacuum step lies 0.26 ± 0.05 V from that of the stack with no layer, for an unknown cause. So the zero of these shifts is unsure by about that much, and those from the blank were mostly more negative than the measured ones. This layer's mean shift is negative from the blank and positive from the stack with no layer, so the calculation doesn't show which way it moves a threshold.", "threshold_shift_of_all_cells_V": {"mean": -0.255, "standard_error": 0.071, "cells": 127, "mean_from_the_stack_with_no_layer": 0.009}, "r2SCAN": {"vacuum_step_hafnia_less_silica_eV": -1.687, "slab_gap_eV": 3.903, "highest_filled_state_shares": {"O": 0.93, "Si": 0.02, "Hf": 0.01, "Lu": 0.03, "Zr": 0.0}, "lowest_empty_state_shares": {"O": 0.44, "Si": 0.0, "Hf": 0.52, "Lu": 0.01, "Zr": 0.03}, "threshold_shift_V": 0.079, "largest_force_left_eV_per_angstrom": 0.097, "dopants": {"Lu": {"effective_coordination_number": 5.03, "oxygen_bond_angstrom": 2.202, "share_of_its_oxygens_on_Si": 0.44, "share_of_its_oxygens_on_Hf": 0.56}, "Zr": {"effective_coordination_number": 5.2, "oxygen_bond_angstrom": 2.086, "share_of_its_oxygens_on_Si": 0.25, "share_of_its_oxygens_on_Hf": 0.58}}, "Si_O_Si_bridges": 41, "oxygens_on_one_Si": 14, "O_O_bonds": 0}, "structure_from_the_learned_potentials": {"cell_angstrom": [10.5, 10.5, 29.0], "elements": "O O O Si O Si O Si O O O Si Si O Si O Si O O Si O O O Si Si O O O Si Si O Si O Si O Si O Si O Si O O Si O Si O O O O Si O O O O O O O O O O Si O Si O Si O O O O O Si O Hf Hf O Hf O O O O O O Hf O Hf Hf O Hf O Hf O O O O O Hf Hf Hf O O Hf O Hf O O O O Hf Hf O O O Hf O O O Hf O O Hf O O O Hf O O O O O O Hf O Hf O O O Hf O O Hf O O Hf O O O O O Lu O Lu Lu O O O Lu O O Lu O Zr Lu O Zr O", "tags": "111010011010001111101001000000111001010101100100101101010011110010001110222112122122121111221112111212121121212122121122212221212111212212121221111111111111111111111", "positions_angstrom": [[2.837, 5.64, 9.938], [9.73, 0.647, 16.017], [4.657, 0.589, 9.878], [3.048, 6.274, 8.465], [6.012, 6.241, 9.984], [3.704, 4.766, 6.0], [3.866, 1.414, 7.511], [5.911, 9.093, 11.468], [10.486, 9.368, 10.042], [5.513, 8.206, 5.386], [6.622, 4.906, 12.085], [8.765, 9.824, 6.318], [5.03, 0.634, 8.327], [2.208, 0.648, 5.562], [3.55, 0.003, 10.912], [10.189, 6.948, 15.099], [5.678, 7.453, 9.001], [1.506, 9.549, 12.221], [8.471, 1.525, 9.877], [8.962, 6.721, 6.509], [7.244, 5.346, 14.614], [8.94, 5.704, 7.789], [10.147, 10.12, 5.474], [3.835, 5.545, 15.331], [7.987, 1.631, 8.305], [7.657, 6.452, 5.539], [0.04, 3.918, 8.946], [5.44, 9.821, 7.436], [5.764, 9.775, 5.829], [8.961, 4.293, 8.586], [3.258, 1.023, 12.153], [9.876, 8.234, 14.204], [0.634, 1.341, 9.1], [3.611, 1.467, 5.91], [2.461, 5.691, 5.397], [6.125, 4.724, 13.593], [8.666, 0.412, 7.508], [9.102, 1.674, 11.346], [1.766, 6.825, 7.644], [1.014, 10.266, 9.118], [6.324, 6.992, 7.583], [7.82, 4.352, 9.803], [3.38, 4.24, 10.601], [6.371, 1.542, 8.378], [6.106, 6.777, 5.977], [6.394, 7.968, 12.494], [8.414, 3.063, 7.656], [5.112, 5.533, 5.574], [2.43, 10.092, 9.829], [1.471, 6.856, 6.035], [6.2, 8.729, 9.871], [9.666, 0.295, 12.05], [4.819, 0.511, 5.234], [3.194, 4.238, 12.181], [8.879, 8.308, 6.914], [4.987, 3.923, 10.245], [3.632, 4.993, 7.621], [3.628, 3.132, 5.588], [3.443, 3.957, 15.529], [10.444, 2.643, 11.244], [10.497, 9.428, 11.677], [0.575, 9.271, 14.656], [1.202, 9.896, 5.98], [1.726, 8.403, 5.501], [6.376, 4.783, 10.486], [1.096, 9.805, 7.585], [4.09, 7.516, 8.664], [7.354, 10.024, 5.501], [8.185, 2.231, 12.562], [2.362, 3.093, 9.989], [0.794, 2.776, 9.834], [10.402, 6.494, 5.768], [4.152, 9.352, 23.332], [9.408, 9.347, 23.344], [5.298, 0.599, 23.766], [2.449, 9.267, 19.416], [0.681, 4.052, 20.163], [0.372, 2.347, 21.948], [7.448, 6.435, 17.574], [5.624, 5.851, 21.947], [5.294, 4.102, 23.762], [4.668, 6.012, 16.697], [4.148, 5.848, 23.332], [8.154, 2.347, 21.761], [4.865, 4.348, 17.985], [1.489, 0.599, 22.23], [9.784, 0.366, 19.843], [7.811, 10.329, 15.985], [7.723, 1.588, 14.952], [9.35, 3.022, 19.993], [0.375, 9.349, 21.949], [8.15, 5.851, 21.761], [1.924, 0.621, 20.068], [6.792, 7.861, 19.849], [4.005, 8.494, 18.528], [1.484, 7.598, 22.226], [5.624, 7.47, 18.095], [2.842, 2.05, 18.959], [6.176, 10.098, 14.624], [2.858, 0.604, 23.705], [10.397, 0.565, 17.904], [0.051, 7.593, 23.76], [7.718, 5.908, 19.52], [5.294, 7.599, 23.763], [1.003, 6.109, 17.62], [6.996, 0.439, 20.031], [8.112, 0.599, 23.723], [4.561, 10.28, 16.198], [4.149, 2.348, 23.334], [9.272, 4.804, 18.738], [2.897, 5.846, 21.743], [2.409, 6.216, 15.294], [1.486, 4.097, 22.227], [2.903, 9.36, 21.745], [1.111, 9.386, 17.902], [5.629, 9.352, 21.953], [6.703, 1.875, 18.625], [10.021, 3.758, 15.683], [2.855, 4.1, 23.701], [9.406, 2.345, 23.344], [0.369, 5.846, 21.944], [6.273, 0.66, 17.155], [8.109, 7.6, 23.718], [6.74, 4.1, 22.243], [0.051, 4.096, 23.762], [1.104, 2.189, 17.818], [2.902, 2.347, 21.744], [6.6, 3.596, 17.28], [2.855, 7.601, 23.695], [5.912, 8.572, 16.449], [8.448, 9.357, 19.726], [7.412, 3.896, 20.116], [9.404, 5.845, 23.343], [4.877, 2.599, 19.106], [8.108, 4.098, 23.717], [8.158, 9.357, 21.762], [6.44, 1.281, 13.453], [0.056, 0.596, 23.765], [1.571, 7.618, 20.11], [6.744, 0.6, 22.247], [3.495, 0.608, 17.787], [5.628, 2.349, 21.954], [6.739, 7.6, 22.244], [9.322, 7.322, 19.707], [6.512, 0.054, 11.897], [8.587, 9.686, 17.773], [1.427, 1.668, 14.194], [4.877, 5.775, 14.078], [8.256, 4.762, 16.441], [8.756, 2.143, 18.348], [3.297, 2.774, 13.614], [9.787, 2.092, 14.434], [5.582, 3.182, 13.709], [9.81, 8.226, 12.557], [5.53, 5.69, 19.205], [1.419, 4.228, 16.628], [4.264, 9.206, 11.608], [8.408, 8.761, 14.75], [1.372, 7.836, 16.18], [3.077, 9.156, 15.422], [2.266, 10.363, 13.878], [6.546, 7.688, 14.474], [2.903, 4.001, 18.247], [0.417, 6.028, 19.471], [4.086, 0.978, 14.656]]}, "structure_after_r2SCAN": {"cell_angstrom": [10.5, 10.5, 29.0], "elements": "O O O Si O Si O Si O O O Si Si O Si O Si O O Si O O O Si Si O O O Si Si O Si O Si O Si O Si O Si O O Si O Si O O O O Si O O O O O O O O O O Si O Si O Si O O O O O Si O Hf Hf O Hf O O O O O O Hf O Hf Hf O Hf O Hf O O O O O Hf Hf Hf O O Hf O Hf O O O O Hf Hf O O O Hf O O O Hf O O Hf O O O Hf O O O O O O Hf O Hf O O O Hf O O Hf O O Hf O O O O O Lu O Lu Lu O O O Lu O O Lu O Zr Lu O Zr O", "tags": "111010011010001111101001000000111001010101100100101101010011110010001110222112122122121111221112111212121121212122121122212221212111212212121221111111111111111111111", "positions_angstrom": [[2.854, 5.627, 9.946], [9.885, 0.33, 15.832], [4.686, 0.539, 9.876], [3.048, 6.274, 8.465], [5.966, 6.195, 9.972], [3.704, 4.766, 6.0], [3.866, 1.414, 7.511], [5.959, 8.991, 11.418], [10.493, 9.361, 9.984], [5.513, 8.206, 5.386], [6.689, 4.779, 11.994], [8.765, 9.824, 6.318], [5.03, 0.634, 8.327], [2.208, 0.648, 5.562], [3.581, -0.104, 10.862], [10.331, 6.662, 14.852], [5.675, 7.418, 8.991], [1.574, 9.476, 12.121], [8.487, 1.487, 9.864], [8.962, 6.721, 6.509], [7.405, 5.032, 14.493], [8.94, 5.704, 7.789], [10.147, 10.12, 5.474], [3.986, 5.32, 15.191], [7.987, 1.631, 8.305], [7.657, 6.452, 5.539], [0.04, 3.918, 8.946], [5.44, 9.821, 7.436], [5.764, 9.775, 5.829], [8.961, 4.293, 8.586], [3.315, 0.9, 12.117], [10.014, 7.992, 14.032], [0.663, 1.335, 9.09], [3.611, 1.467, 5.91], [2.461, 5.691, 5.397], [6.253, 4.486, 13.485], [8.666, 0.412, 7.508], [9.122, 1.608, 11.324], [1.766, 6.825, 7.644], [1.037, 10.264, 9.1], [6.324, 6.992, 7.583], [7.811, 4.333, 9.761], [3.391, 4.209, 10.582], [6.371, 1.542, 8.378], [6.106, 6.777, 5.977], [6.435, 7.828, 12.397], [8.414, 3.063, 7.656], [5.112, 5.533, 5.574], [2.465, 10.034, 9.768], [1.471, 6.856, 6.035], [6.25, 8.682, 9.826], [9.745, 0.236, 12.045], [4.819, 0.511, 5.234], [3.251, 4.118, 12.17], [8.879, 8.308, 6.914], [4.977, 3.871, 10.182], [3.632, 4.993, 7.621], [3.628, 3.132, 5.588], [3.663, 3.724, 15.473], [10.456, 2.592, 11.237], [10.557, 9.358, 11.606], [0.733, 8.996, 14.513], [1.202, 9.896, 5.98], [1.726, 8.403, 5.501], [6.362, 4.729, 10.417], [1.096, 9.805, 7.585], [4.09, 7.516, 8.664], [7.354, 10.024, 5.501], [8.202, 2.122, 12.538], [2.359, 3.084, 9.972], [0.796, 2.769, 9.822], [10.402, 6.494, 5.768], [4.417, 8.948, 23.095], [9.674, 8.943, 23.108], [5.564, 0.195, 23.529], [2.664, 8.927, 19.183], [0.941, 3.662, 19.941], [0.637, 1.943, 21.711], [7.666, 6.078, 17.375], [5.889, 5.447, 21.71], [5.56, 3.698, 23.525], [4.79, 5.775, 16.565], [4.413, 5.444, 23.095], [8.42, 1.943, 21.524], [4.998, 3.993, 17.727], [1.755, 0.195, 21.993], [9.997, -0.032, 19.632], [7.955, 10.027, 15.855], [7.849, 1.318, 14.873], [9.61, 2.614, 19.754], [0.64, 8.945, 21.712], [8.415, 5.447, 21.524], [2.106, 0.228, 19.891], [7.019, 7.448, 19.673], [4.253, 8.215, 18.307], [1.749, 7.194, 21.989], [5.829, 7.11, 17.925], [3.018, 1.742, 18.886], [6.3, 9.804, 14.53], [3.123, 0.2, 23.468], [10.584, 0.189, 17.687], [0.317, 7.189, 23.523], [7.931, 5.504, 19.293], [5.559, 7.195, 23.526], [1.187, 5.73, 17.381], [7.214, 0.048, 19.827], [8.378, 0.195, 23.486], [4.734, 9.956, 16.104], [4.414, 1.944, 23.097], [9.505, 4.398, 18.538], [3.162, 5.441, 21.506], [2.571, 5.966, 15.018], [1.751, 3.693, 21.99], [3.168, 8.956, 21.508], [1.304, 9.019, 17.687], [5.895, 8.948, 21.716], [6.873, 1.562, 18.512], [10.193, 3.427, 15.516], [3.12, 3.696, 23.464], [9.671, 1.941, 23.107], [0.634, 5.442, 21.707], [6.429, 0.342, 17.054], [8.374, 7.196, 23.481], [7.005, 3.696, 22.006], [0.316, 3.692, 23.525], [1.248, 1.841, 17.724], [3.167, 1.943, 21.507], [6.756, 3.24, 17.095], [3.12, 7.197, 23.458], [6.141, 8.266, 16.323], [8.68, 8.957, 19.5], [7.632, 3.474, 19.885], [9.669, 5.441, 23.106], [5.042, 2.296, 18.937], [8.373, 3.694, 23.48], [8.423, 8.953, 21.525], [6.482, 1.06, 13.457], [0.321, 0.192, 23.528], [1.829, 7.229, 19.861], [7.009, 0.196, 22.01], [3.649, 0.289, 17.7], [5.894, 1.945, 21.717], [7.004, 7.196, 22.007], [9.549, 6.93, 19.478], [6.591, -0.072, 11.85], [8.795, 9.296, 17.563], [1.602, 1.438, 14.211], [5.052, 5.565, 13.974], [8.421, 4.376, 16.261], [8.928, 1.744, 18.147], [3.416, 2.569, 13.519], [9.914, 1.78, 14.249], [5.658, 2.978, 13.604], [9.897, 8.095, 12.397], [5.75, 5.29, 18.96], [1.58, 3.793, 16.486], [4.306, 9.108, 11.565], [8.556, 8.498, 14.595], [1.512, 7.489, 15.975], [3.24, 8.878, 15.286], [2.415, 10.134, 13.806], [6.695, 7.417, 14.34], [3.05, 3.657, 18.112], [0.652, 5.653, 19.248], [4.291, 0.758, 14.591]]}, "run_times": ["melt and quench of 2 cells with the learned potential PET-MAD, 64 runs (165 atoms): 2,137 to 4,841 s each on 4 vCPUs (AMD EPYC, Intel Xeon).", "r²SCAN relaxation, 127 runs (165 atoms): 140 to 736 s each on 16 vCPUs (AMD EPYC, Intel Xeon).", "HSE06 single point, 4 runs (165 atoms): 404 to 910 s each on 16 vCPUs (AMD EPYC, Intel Xeon)."]}